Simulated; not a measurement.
{"formula": "RbKH2Cl4", "space_group": "I422", "property": "effective masses", "method": {"name": "r²SCAN without spin–orbit coupling or phonons, as the bare bands' conductivity masses, averaged over each edge's carriers at 300 K", "program": "The DFT code and BoltzTraP2 26.3.1", "known_error": "In our tests against HSE06 with spin–orbit coupling, r²SCAN's mean masses were 8% off for the electrons of 12 semiconductors and 13% off for the holes of nine, which were mostly too light."}, "notes": ["A carrier's mass is the harmonic mean over directions.", "The distance to the next band is the least at one k-point, among the states within 0.1 eV of the edge.", "The remaining notes are on the crystal's structure and ground state.", "The gap of a halide in r²SCAN is typically 25 to 35% too narrow, by our tests."], "values": {"electron_mass_mₑ": 0.44, "electron_masses_by_direction_mₑ": {"in the ab plane": 0.45, "along c": 0.43}, "electron_density_of_states_mass_mₑ": 0.44, "effective_density_of_conduction_states_at_300_K_per_cm3": 7.2e+18, "conduction_bottom_at": "Γ", "distance_to_the_next_conduction_band_eV": 1.28, "hole_mass_mₑ": 1.9, "hole_masses_by_direction_mₑ": {"in the ab plane": 1.3, "along c": 33}, "hole_density_of_states_mass_mₑ": 9.5, "effective_density_of_valence_states_at_300_K_per_cm3": 7.4e+20, "valence_top_at": "Γ", "distance_to_the_next_valence_band_eV": 0.0}, "structure": {"cell": {"a": 7.017, "c": 8.114}, "sites": [["Rb", "2a", 0, 0, 0], ["K", "2b", 0, 0, 0.5], ["H", "4d", 0, 0.5, 0.25], ["Cl", "8j", 0.1568, 0.6568, 0.25]], "relaxed_in": "r²SCAN", "starting_structure": "a calculated one from the Open Quantum Materials Database"}, "ground_state": {"method": "r²SCAN", "program": "dft", "energy_above_hull_meV_per_atom": 4, "magnetic_order": "none"}, "run_times": {"this_property": ["r²SCAN single point with band energies, 2 runs (8 atoms, 75 k-points): 6 s (bands at 1 k-point) and 12 s (bands at 40 k-points) on 4 vCPUs (Intel Xeon).", "r²SCAN single point with band energies, 5 runs (8 atoms, 75 k-points): from 7 s (bands at 255 k-points) to 16 s (bands at 320 k-points) on 16 vCPUs, summing to 54 s.", "BoltzTraP2, band interpolation and Boltzmann transport (8 atoms, 6 bands, 672 irreducible k-points): 23 s on 4 vCPUs (AMD EPYC).", "Together these used 17 vCPU-minutes."]}}